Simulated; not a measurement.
{"formula": "Cu2CdGeSe4", "space_group": "I-42m", "property": "Raman spectrum", "method": {"name": "harmonic modes at Γ, from force constants, Born charges and Raman tensors by perturbation theory in r²SCAN, with Placzek's formula for a powder's areas at 532 nm and 300 K, off resonance", "program": "The DFT code, with our own scripts for the modes, their symmetries and their areas", "known_error": "In our tests on 40 insulators, half of 110 measured Raman lines were met within 1.4%, and nine in ten within 7%."}, "notes": ["Strongest means of largest area. Widths aren't calculated, and a narrow line may stand taller.", "Stability away from Γ wasn't calculated.", "The remaining notes are on the crystal's structure and ground state.", "r²SCAN puts Cu's and Ag's filled d levels too high, so such a compound's gap is typically 0.6 to 1.1 eV too narrow, and can close."], "caution": "Some of these results are doubtful; see the notes after them.", "structure": {"cell": {"a": 5.774, "c": 11.083}, "sites": [["Cu", "4d", 0, 0.5, 0.25], ["Cd", "2a", 0, 0, 0], ["Ge", "2b", 0, 0, 0.5], ["Se", "8i", 0.2306, 0.2306, 0.3647]], "relaxed_in": "r²SCAN", "starting_structure": "a calculated one from the Materials Project"}, "values": {"lines_allowed_by_symmetry": 14, "strongest_line_cm-1": null, "strongest_line_percent_of_area": null, "strongest_line_efficiency_1e-9_per_cm_per_sr": null, "total_efficiency_1e-9_per_cm_per_sr": null, "lines": [{"frequency_cm-1": 47, "symmetry": "E", "area_percent_of_strongest": null, "kinetic_energy_and_motion": "Cd 36%, Se 35%, Cu 29%"}, {"frequency_cm-1": 65, "symmetry": "B1", "area_percent_of_strongest": null, "kinetic_energy_and_motion": "Cu 78%, Se 22%"}, {"frequency_cm-1": 90, "symmetry": "E", "area_percent_of_strongest": null, "kinetic_energy_and_motion": "Cu 42%, Se 35%, Ge 20%"}, {"frequency_cm-1": 179, "symmetry": "E", "area_percent_of_strongest": null, "kinetic_energy_and_motion": "Se 63%, Cu 24%; stretches Cu–Se"}, {"frequency_cm-1": 187, "symmetry": "E", "area_percent_of_strongest": null, "kinetic_energy_and_motion": "Se 58%, Cu 38%; stretches Cu–Se"}, {"frequency_cm-1": 190, "symmetry": "A1", "area_percent_of_strongest": null, "kinetic_energy_and_motion": "Se 100%"}, {"frequency_cm-1": 247, "symmetry": "E", "area_percent_of_strongest": null, "kinetic_energy_and_motion": "Ge 57%, Se 43%; stretches Ge–Se"}, {"frequency_cm-1": 264, "symmetry": "B2", "area_percent_of_strongest": null, "kinetic_energy_and_motion": "Ge 62%, Se 37%; stretches Ge–Se"}], "other_lines_cm-1": [71, 140, 144, 175, 192, 198], "optical_modes_by_where_symmetry_allows_them": {"Raman": "2A1 + 2B1", "Raman and infrared": "4B2 + 6E", "neither Raman nor infrared": "A2"}, "mean_electronic_permittivity": null}, "ground_state": {"method": "r²SCAN", "program": "dft", "energy_above_hull_meV_per_atom": 3, "magnetic_order": "none"}, "notes_on_the_results": {"notes": ["Of the 14 lines, 8 are described in full.", "In r²SCAN the crystal has almost no gap, so any laser would be in resonance.", "In r²SCAN the least direct gap is only 0.16 eV, which is too small for us to rely on the response to a field.", "The response to a field didn't converge with the k-points.", "The DFT code puts the error of ε∞ at 16.", "In r²SCAN the least direct gap is only 0.16 eV, which is too small for us to rely on a response of third order.", "The program's own bound on the numerical error of the Raman tensors, in r²SCAN, stayed over a quarter of their largest entry on the meshes that were tried. That happens where the bands are light and the gap is narrow, and here the gap on the k-mesh is about 0.2 eV. So the lines' areas, the permittivity and any longitudinal frequency are unsettled, and nothing that rests on them counts as a value.", "Its lines under 50 cm⁻¹ aren't counted among the strongest, in the shares or in the efficiencies. They lie close to the laser's own line, and their areas go nearly as the inverse square of an unsure frequency. As calculated, and in percent of the strongest line above 50 cm⁻¹, the area is under 1 at 47 cm⁻¹.", "By the unsettled areas, the line of largest area above 50 cm⁻¹, at 190 cm⁻¹ and of symmetry A1, has an efficiency of 127195 × 10⁻⁹ per cm and steradian, and 70% of the area of all the transverse lines above 50 cm⁻¹. Together, they have 180435 in the same unit.", "The Raman tensors hadn't settled with the k-points and the real-space grids. The DFT code bounds their error by 725% of the largest entry, and a strength goes as their square.", "With a least direct gap of only 0.16 eV in r²SCAN, the Raman strengths are rough, and in our test a gap of 1.2 eV gave ZnO the wrong strongest line. They grow fast as a gap narrows, so any error in the gap shows in them, and a laser of 2.33 eV that is near the real gap, or above it, gives other strengths, by resonance.", "Polar modes are given at their transverse frequencies, with only the Raman area that is scattered near those. Their longitudinal and oblique waves scatter at other frequencies, up to 271 cm⁻¹, and are left out of the lines, the total and the shares.", "The remaining notes are on the crystal's structure and ground state.", "Learned potentials relaxed some other structures of this formula and put them higher, and DFT didn't calculate them, so one may still be lower."]}, "run_times": {"this_property": ["r²SCAN DFPT Γ-point phonons with their ground state, 2 runs (8 atoms): 4.2 min (200 k-points) and 15 min (800 k-points) on 16 vCPUs (AMD EPYC).", "r²SCAN DFPT Γ-point phonons, permittivity and Born charges with their ground state (8 atoms, 200 k-points, 800-point k-mesh for the field's response in a reduced basis): 6.5 min on 16 vCPUs (AMD EPYC).", "r²SCAN DFPT permittivity and Born charges with their ground state (8 atoms, 800 k-points, 1,920-point k-mesh for the field's response in a reduced basis): 8.4 min on 32 vCPUs (AMD EPYC).", "r²SCAN DFPT Raman tensors and χ⁽²⁾ with their ground state, 2 runs (8 atoms): 13 min (4×4×4 k-mesh, 8×8×8 k-mesh for the field's response in a reduced basis) and 99 min (6×6×6 k-mesh, 1,200-point k-mesh for the field's response in a reduced basis) on 16 vCPUs.", "Together these used 41 vCPU-hours."]}}